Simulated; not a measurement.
{"film": "amorphous InGaZnO₄ of low density (5.53 g/cm³)", "defect": "one added H", "method": "Plane-wave PAW DFT in VASP 6.6.1, with the potentials In_d, Ga_d_GW, Zn, O and H, at 450 eV, in a periodic amorphous cell of about 72 metal atoms, made self-consistent at the one k-point (¼, ¼, ¼). Each run begins with a rough one in PBEsol, which in a charged cell gives a BRMIX warning, as it starts from neutral atoms. Every run is a single point at a structure that r²SCAN relaxed in our DFT code, in a cell that a learned potential had quenched. A defect's structure is a minimum from a search about one site. It needn't be the lowest there, nor its charge the stable one. The cell has one defect for about 100 O, and a uniform background cancels any charge. Its O are matched to the perfect film's by the least movement, which also names any vacant site, and a distance from the defect is from the nearest of that site and its H. The O K edge is the absorption of X-rays by one O's 1s electron, in the dipole approximation, as the mean of three polarisations. The cell is made self-consistent, without spin, with a whole 1s electron or half of one taken from that O and from the cell, in the meta-GGA r²SCAN or LAK. With that density held, the empty levels are found at four special k-points. A line's energy is its level, plus the cost in total energy of the whole hole in the same functional, plus one constant for each method, which puts crystalline ZnO's highest peak at 537.6 eV, the median of seven published spectra, which span 1.1 eV. Lines are Gaussians, 1 eV wide at half height, and there are no vibrations or excitations of a second electron. Everything is for 528 to 548 eV. The edge is where the cross-section first reaches 0.25 Mb, the mean energy is weighted by it, and a peak is a maximum that stands out by 3% of the highest. An initial-state shift is the depth of r²SCAN's 1s level with no hole, less the mean in the perfect cell. For that, the levels of the half of the atoms that lie furthest from the defect are aligned with the perfect cell's. The O is the hydroxyl's, or at a vacancy the one within 4 Å whose level the vacancy changes most, up or down. It's compared with the O at the same site of the perfect film. A film's spectrum would be the mean over all its O. The initial-state shifts aren't corrected for the charged defect's periodic images or background. In, Ga and Zn count as bonded to O within 2.65, 2.35 and 2.5 Å, and to H within 2.45, 2.2 and 2.25, and H to O within 1.3.", "film's_making": "The film is modelled by 8 cubic, periodic and stoichiometric cells of 168 atoms, with no surface and no hydrogen of their own. A learned potential cooled each from a melt, at 10 K/ps from 1,900 to 700 K, in a swollen box that it then released, which left it less dense, with wider voids. r²SCAN relaxed the cells to zero pressure, though a cube keeps a shear stress of about 1 GPa, and aged them: it put a vacancy (neutral, and +2) or a proton at each O, or a hydride beside each metal atom, relaxed, undid that and relaxed again, and kept any form that was over 0.04 eV lower with no O–O or metal–metal bond. A wider search can still find lower ones. A sputtered or ALD film isn't made so, and its structure may differ.", "known_errors": "At three sites in r²SCAN with a whole hole, a 3×3×3 mesh in place of the four k-points changed the cross-section by 1% on average, and moved the edge and peaks by at most 0.1 eV, though a faint peak can come or go. No larger cell was tried, and no second code has repeated a spectrum.", "lab_check": "Six measured peaks of crystalline β-Ga₂O₃, In₂O₃ and Mg(OH)₂ were compared with our nearest ones. On the scale that we had fixed beforehand, from the highest peaks of ZnO and MgO, r²SCAN's with a whole hole were 1.0 eV off on average, or 30% of the peaks' spacing, which misses our bar of 15%. That matched different peaks of MgO, so after seeing the spectra we set the scale here on ZnO alone. On it the miss is 0.5 eV (15%) with a whole hole in either functional, which is no fresh test. Half a hole does as well on the oxides, but gives no separate first peak in the hydroxide. The heights weren't checked, and we found no measured spectrum of a film like these or of a defect.", "series": "O K edges: added H atoms in amorphous InGaZnO₄ of low density (5.53 g/cm³)", "cell": {"name": "cell 8, site 142", "atoms_with_no_defect": "In24 Ga24 Zn24 O96", "side_Å": 13.19, "film's_density_g/cm³": 5.53}, "charge": "+1", "hydrogen_is": "a hydroxyl", "atoms_within_4_Å_of_the_defect_or_described_below,_by_their_numbers_in_this_cell,_xyz_in_Å": "H 168: 0.00 0.00 0.00; O 97: 0.54 -0.26 -0.76; Zn 58: -0.11 1.01 -2.24; Zn 51: -0.17 -2.00 -1.51; In 20: 2.32 -1.52 0.41; O 159: -1.17 2.32 -1.24; O 75: 1.78 -0.59 2.27; O 100: 0.97 -2.94 -0.19; O 124: -3.16 -0.19 -0.17; O 147: -1.89 1.56 2.18; O 142: -1.86 -2.59 -0.78; Zn 70: 2.46 1.35 1.86; In 14: -2.52 2.41 0.34; O 160: 0.84 1.79 2.91; Ga 34: -2.85 -1.97 0.69; O 166: -1.68 0.23 -3.15; Ga 36: 0.64 0.09 3.55; Ga 46: -3.10 -0.17 -2.05; O 123: 3.72 0.09 0.62; O 140: 1.43 1.85 -2.97", "O": "atom 97", "is": "a hydroxyl's O", "neighbours_(and_how_many_O_each_metal_has)": "Zn at 2.03 Å (4 O), Zn at 2.05 Å (4 O), In at 2.47 Å (6 O); H at 0.968 Å", "from_the_defect_Å": 0.97, "in_the_perfect_film": "Zn at 1.89 Å (4 O), Zn at 1.91 Å (4 O), In at 2.13 Å (6 O)", "moved_from_there_Å": 0.24, "initial-state_shift_in_r²SCAN_eV": 0.98, "of_which_the_change_from_the_perfect_film_eV": 2.1, "absorption_in_the_perfect_film": {"cross-section_in_Mb_at_every_0.5_eV_from_528_eV": {"r²SCAN, whole hole": "0.00 0.00 0.00 0.01 0.03 0.07 0.16 0.29 0.45 0.65 0.82 0.91 0.82 0.73 0.79 0.82 0.84 0.74 0.62 0.60 0.67 0.73 0.69 0.55 0.45 0.40 0.36 0.32 0.29 0.30 0.31 0.31 0.32 0.33 0.34 0.34 0.34 0.35 0.33 0.34 0.37", "r²SCAN, half a hole": "0.00 0.00 0.01 0.03 0.06 0.11 0.18 0.27 0.40 0.52 0.69 0.91 0.95 0.92 0.86 0.84 0.90 0.89 0.81 0.78 0.88 1.00 0.90 0.71 0.61 0.54 0.46 0.39 0.38 0.39 0.38 0.37 0.36 0.38 0.38 0.39 0.40 0.36 0.34 0.36 0.39", "LAK, whole hole": "0.00 0.00 0.00 0.01 0.04 0.09 0.19 0.33 0.50 0.68 0.83 0.91 0.83 0.73 0.75 0.81 0.83 0.71 0.60 0.60 0.64 0.66 0.61 0.49 0.41 0.37 0.35 0.32 0.29 0.31 0.31 0.32 0.33 0.33 0.32 0.31 0.33 0.34 0.32 0.34 0.38"}, "peaks_in_eV_(and_Mb)": {"r²SCAN, whole hole": "533.5 (0.91), 535.9 (0.84), 538.6 (0.73)", "r²SCAN, half a hole": "533.8 (0.96), 536.2 (0.91), 538.5 (1.00), 545.8 (0.40)", "LAK, whole hole": "533.5 (0.91), 535.8 (0.84), 538.4 (0.66)"}, "edge_eV": {"r²SCAN, whole hole": 531.37, "r²SCAN, half a hole": 531.4, "LAK, whole hole": 531.23}, "mean_energy_eV": {"r²SCAN, whole hole": 538.14, "r²SCAN, half a hole": 538.33, "LAK, whole hole": 538.02}}, "absorption_with_the_defect": {"cross-section_in_Mb_at_every_0.5_eV_from_528_eV": {"r²SCAN, whole hole": "0.00 0.00 0.00 0.00 0.00 0.00 0.00 0.00 0.03 0.13 0.26 0.39 0.59 0.96 1.43 1.53 1.26 0.98 0.77 0.72 0.78 0.83 0.87 0.84 0.71 0.63 0.59 0.51 0.44 0.39 0.36 0.35 0.35 0.37 0.42 0.46 0.39 0.33 0.30 0.28 0.29", "r²SCAN, half a hole": "0.00 0.00 0.00 0.00 0.00 0.00 0.00 0.00 0.02 0.05 0.10 0.18 0.30 0.49 0.76 1.07 1.31 1.25 1.03 0.89 0.85 0.96 1.14 1.15 1.01 0.93 0.87 0.75 0.61 0.52 0.46 0.42 0.40 0.44 0.55 0.57 0.50 0.43 0.38 0.36 0.35", "LAK, whole hole": "0.00 0.00 0.00 0.00 0.00 0.00 0.00 0.01 0.06 0.23 0.36 0.46 0.66 1.04 1.39 1.35 1.10 0.89 0.76 0.71 0.77 0.84 0.87 0.83 0.68 0.57 0.54 0.49 0.43 0.38 0.35 0.35 0.36 0.38 0.42 0.43 0.37 0.31 0.29 0.28 0.28"}, "peaks_in_eV_(and_Mb)": {"r²SCAN, whole hole": "535.3 (1.56), 539.1 (0.87), 545.4 (0.46)", "r²SCAN, half a hole": "536.1 (1.33), 539.2 (1.18), 545.3 (0.58)", "LAK, whole hole": "535.2 (1.43), 539.0 (0.87), 545.3 (0.44)"}, "edge_eV": {"r²SCAN, whole hole": 532.96, "r²SCAN, half a hole": 533.82, "LAK, whole hole": 532.57}, "mean_energy_eV": {"r²SCAN, whole hole": 538.89, "r²SCAN, half a hole": 539.75, "LAK, whole hole": 538.78}}, "change_from_the_perfect_film_eV": {"edge": {"r²SCAN, whole hole": 1.59, "r²SCAN, half a hole": 2.41, "LAK, whole hole": 1.34}, "mean energy": {"r²SCAN, whole hole": 0.75, "r²SCAN, half a hole": 1.42, "LAK, whole hole": 0.76}}, "run_times": ["r²SCAN ground state, with core levels and field gradients, in VASP, 2 runs (168 to 169 atoms): 824 to 925 s each on 16 vCPUs (AMD EPYC, Intel Xeon).", "r²SCAN single point with a core hole, and its absorption at that density, in VASP, 2 runs (168 to 169 atoms): 2,740 to 3,597 s each on 16 vCPUs (AMD EPYC).", "r²SCAN single point with half a core hole, and its absorption at that density, in VASP, 2 runs (168 to 169 atoms): 2,447 to 2,708 s each on 16 vCPUs (AMD EPYC).", "LAK single point with a core hole, and its absorption at that density, in VASP, 2 runs (168 to 169 atoms): 2,307 to 3,170 s each on 16 vCPUs (AMD EPYC, Intel Xeon).", "LAK ground state, with core levels and field gradients, in VASP, 2 runs (168 to 169 atoms): 977 to 1,311 s each on 16 vCPUs (Intel Xeon)."]}